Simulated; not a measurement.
{"formula": "Sr2AgGaF8", "space_group": "C2/m", "property": "spin–orbit splittings at the band edges", "method": {"name": "r²SCAN with spin–orbit coupling", "program": "dft", "known_error": "In our tests on 11 semiconductors with no atom heavier than tellurium, r²SCAN's split-off energies were typically 5% under the measured ones (in Carrier and Wei, arXiv:cond-mat/0403409), while its gaps are usually too narrow, and its spin splittings have had only one test against measurement (Sakano et al., arXiv:1205.3005)."}, "notes": ["The bands, and so the gap, were made self-consistent with spin–orbit coupling, with no atom moved.", "The crystal has an inversion, which with time reversal keeps every level twofold, so no band's spins are split.", "Coordinates of k are in the reciprocal axes of the conventional cell.", "The remaining notes are on the crystal's structure and ground state.", "r²SCAN puts Cu's and Ag's filled d levels too high, so such a compound's gap is typically 1 to 2 eV too narrow, and can close."], "values": {"r²SCAN_gap_without_the_coupling_eV": 3.36, "r²SCAN_gap_with_the_coupling_eV": 3.33, "valence_top_at": "zone-boundary point k = (0.5, 0.5, −0.5)", "conduction_bottom_at": "Γ", "valence_spin_splitting_meV": 0, "valence_spin_splitting_coefficient_α_eV_Å": 0, "conduction_spin_splitting_meV": 0, "conduction_spin_splitting_coefficient_α_eV_Å": 0}, "structure": {"cell": {"a": 6.766, "b": 7.096, "c": 7.748, "beta": 94.69}, "sites": [["Ag", "2a", 0, 0, 0], ["Sr", "4i", 0.4431, 0, 0.7393], ["Ga", "2c", 0, 0, 0.5], ["F", "4i", 0.2694, 0, 0.4502], ["F", "4i", 0.3109, 0, 0.0188], ["F", "8j", 0.067, 0.1801, 0.6774]], "relaxed_in": "r²SCAN", "starting_structure": "a calculated one from the Alexandria database"}, "ground_state": {"method": "r²SCAN", "program": "dft", "energy_above_hull_meV_per_atom": 59, "magnetic_order": "none"}, "notes_on_the_results": {"notes": ["Without the coupling, neither edge is a threefold level that lies clear of the other bands, so no split-off energy is given."]}, "run_times": {"this_property": ["r²SCAN+SOC single point with band energies (12 atoms, 75 k-points, with a search for the band edges over many further k-points): 10 s on 16 vCPUs (AMD EPYC)."]}}